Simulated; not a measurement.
{"formula": "C21H34O4SSi", "space_group": "P1", "property": "effective masses", "method": {"name": "r²SCAN+rVV10 without spin–orbit coupling or phonons, as the bare bands' conductivity masses, averaged over each edge's carriers at 300 K", "program": "The DFT code and BoltzTraP2 26.3.1"}, "notes": ["A carrier's mass is the harmonic mean over directions.", "The distance to the next band is the least at one k-point, among the states within 0.1 eV of the edge.", "Values are capped at 50 mₑ. A heavier mass is only rough, and the interpolation's noise can make it far too light.", "Coordinates of k are in the reciprocal axes of the conventional cell.", "The remaining notes are on the crystal's structure and ground state.", "In a crystal of molecules, the gap in r²SCAN+rVV10 was typically 35 to 45% narrower than by G₀W₀ in our tests."], "caution": "Some of these results are doubtful; see the notes after them.", "structure": {"cell": {"a": 6.208, "b": 7.621, "c": 11.983, "alpha": 88.48, "beta": 86.33, "gamma": 68.11}, "sites": [["H", "1a", 0, 0, 0], ["H", "1a", 0.0051, 0.0814, 0.8602], ["H", "1a", 0.0774, 0.1971, 0.9695], ["H", "1a", 0.1797, 0.4003, 0.2394], ["H", "1a", 0.1802, 1.0141, 0.5987], ["H", "1a", 0.191, 0.5068, 0.7293], ["H", "1a", 0.1773, 0.6225, 0.0386], ["H", "1a", 0.1982, 0.4589, 0.9329], ["H", "1a", 0.2369, 0.0775, 0.3132], ["H", "1a", 0.2193, 0.3925, 0.4889], ["H", "1a", 0.3646, 0.2397, 0.5961], ["H", "1a", 0.3818, 0.8373, 0.097], ["H", "1a", 0.3936, 0.6615, 0.3314], ["H", "1a", 0.4045, 0.0421, 0.7567], ["H", "1a", 0.4412, 0.0431, 0.067], ["H", "1a", 0.4514, 0.1649, 0.8706], ["H", "1a", 0.4894, 0.7538, 0.5532], ["H", "1a", 0.5242, 0.2703, 0.4744], ["H", "1a", 0.4988, 0.4702, 0.1448], ["H", "1a", 0.573, 0.4423, 0.6402], ["H", "1a", 0.5513, 0.1506, 0.2223], ["H", "1a", 0.6493, 0.8208, 0.0264], ["H", "1a", 0.661, 0.9432, 0.8308], ["H", "1a", 0.6655, 0.377, 0.8328], ["H", "1a", 0.7352, 0.483, 0.9462], ["H", "1a", 0.7491, 0.6064, 0.4033], ["H", "1a", 0.7913, 0.5481, 0.808], ["H", "1a", 0.7703, 0.9315, 0.5195], ["H", "1a", 0.8177, 0.5904, 0.1531], ["H", "1a", 0.8599, 0.7819, 0.6948], ["H", "1a", 0.8965, 0.0984, 0.6615], ["H", "1a", 0.9259, 0.616, 0.5868], ["H", "1a", 0.9461, 0.1686, 0.5233], ["H", "1a", 0.9855, 0.6896, 0.9302], ["Si", "1a", 0.3682, 0.6955, 0.8654], ["C", "1a", 0.0449, 0.3432, 0.2342], ["C", "1a", 0.076, 0.1646, 0.2765], ["C", "1a", 0.0932, 0.0585, 0.9385], ["C", "1a", 0.0935, 0.8083, 0.4299], ["C", "1a", 0.1652, 0.6073, 0.9492], ["C", "1a", 0.2182, 0.6141, 0.6727], ["C", "1a", 0.3199, 0.7035, 0.4156], ["C", "1a", 0.3505, 0.9301, 0.9217], ["C", "1a", 0.379, 0.3427, 0.5339], ["C", "1a", 0.4203, 0.5036, 0.5903], ["C", "1a", 0.4626, 0.9041, 0.0344], ["C", "1a", 0.4738, 0.0246, 0.8396], ["C", "1a", 0.4866, 0.6324, 0.5064], ["C", "1a", 0.6676, 0.5106, 0.8629], ["C", "1a", 0.66, 0.3842, 0.1814], ["C", "1a", 0.6871, 0.207, 0.225], ["C", "1a", 0.8388, 0.4516, 0.1858], ["C", "1a", 0.8958, 0.0988, 0.2709], ["C", "1a", 0.954, 0.8806, 0.5384], ["C", "1a", 0.9828, 0.72, 0.6239], ["C", "1a", 0.998, 0.0508, 0.5825], ["O", "1a", 0.0925, 0.7468, 0.2155], ["O", "1a", 0.282, 0.7418, 0.7357], ["O", "1a", 0.713, 0.526, 0.4595], ["O", "1a", 0.7171, 0.8465, 0.3282], ["S", "1a", 0.9433, 0.8611, 0.3055]], "relaxed_in": "r²SCAN+rVV10", "starting_structure": "a measured one from the Crystallography Open Database"}, "values": {"electron_mass_mₑ": 8.6, "electron_masses_by_direction_mₑ": {"at 8° from [1−10]": 3.6, "at 4° from [110]": 15, "normal to the ab plane": "over 50"}, "electron_density_of_states_mass_mₑ": 9.7, "effective_density_of_conduction_states_at_300_K_per_cm3": 7.6e+20, "conduction_bottom_at": "near k = (0.11, −0.27, 0.17)", "distance_to_the_next_conduction_band_eV": 0.33, "hole_mass_mₑ": 6.8, "hole_masses_by_direction_mₑ": {"at 10° from the normal to the ac plane": 2.8, "at 11° from a": 16, "at 5° from the normal to the ab plane": "over 50"}, "hole_density_of_states_mass_mₑ": 8.1, "effective_density_of_valence_states_at_300_K_per_cm3": 5.7e+20, "valence_top_at": "near k = (0.12, −0.44, 0.28)", "distance_to_the_next_valence_band_eV": 0.04}, "ground_state": {"method": "r²SCAN+rVV10", "program": "dft", "energy_above_hull_meV_per_atom": 177, "magnetic_order": "none"}, "notes_on_the_results": {"notes": ["Electrons, whose edge lies at a point near k = (0.11, −0.27, 0.17): 3.61 mₑ at 8° from [1−10], 15.1 at 4° from [110] and 160 normal to the ab plane, with a harmonic mean of 8.59. Their density-of-states mass, with all bands and valleys, is 9.70 mₑ. At the edge's own wavevector, the next band lies 0.64 eV higher. Among the states within 0.1 eV of the edge, that vertical distance falls to about 0.33 eV.", "Holes, whose edge lies at a point near k = (0.12, −0.44, 0.28): 2.76 mₑ at 10° from the normal to the ac plane, 16.0 at 11° from a and 68 at 5° from the normal to the ab plane, with a harmonic mean of 6.83. Their density-of-states mass, with all bands and valleys, is 8.06 mₑ. At the edge's own wavevector, the next band lies 0.14 eV lower. Among the states within 0.1 eV of the edge, that vertical distance falls to about 0.04 eV.", "HSE06 puts the valence top at zone-boundary point k = (0, 0.5, 0), so the holes' masses may differ from these.", "The remaining notes are on the crystal's structure and ground state.", "Its volume ends 6% smaller than in the measured structure from which it began. The calculation leaves out thermal and zero-point expansion."], "on_the_method": {"known_error": "We have no test on crystals of molecules or on bands as narrow as its electrons' and holes', whose masses depend strongly on the functional, and whose real carriers often hop as small polarons."}}, "run_times": {"this_property": ["r²SCAN+rVV10 single point with band energies, 6 runs (61 atoms, 24 k-points): from 15 s (bands at 2 k-points) to 1.9 min (bands at 298 k-points) on 16 vCPUs, summing to 6.6 min.", "BoltzTraP2, band interpolation and Boltzmann transport (61 atoms, 5 bands, 361 irreducible k-points): 7 s on 4 vCPUs (Intel Xeon).", "Together these used 1.8 vCPU-hours."]}}